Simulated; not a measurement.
{"formula": "Na6O(SO4)2", "space_group": "Fm-3m", "property": "electric field gradients and quadrupole couplings", "method": {"name": "r²SCAN", "program": "dft", "known_error": "In our tests on 74 crystals, 83 quadrupole couplings of various elements lay typically 10% from the measured ones, and within 25% four times in five, though small ones can be far off."}, "notes": ["The gradients are for atoms at rest. Vzz is the tensor's principal value of largest size. A coupling is the size of eQVzz/h, for the isotope's tabulated quadrupole moment Q (Stone, IAEA, INDC(NDS)-0833, 2021). A site's number counts its element's sites in the structure's order.", "The remaining notes are on the crystal's structure and ground state.", "The gap in r²SCAN is typically 20 to 30% too narrow, by our tests."], "values": {"sites": {"Na": {"Vzz_1e21_V_per_m2": -1.03, "asymmetry": 0.0, "Vzz_axis": "along ⟨100⟩ (towards a neighbouring O)", "isotope": "23Na", "quadrupole_coupling_size_MHz": 2.58, "highest_NQR_line_MHz": 1.29}, "S": {"Vzz_1e21_V_per_m2": 0.0}, "O1": {"Vzz_1e21_V_per_m2": 0.0}, "O2": {"Vzz_1e21_V_per_m2": 13.6, "asymmetry": 0.0, "isotope": "17O", "quadrupole_coupling_size_MHz": 8.45, "highest_NQR_line_MHz": 2.53}}}, "structure": {"cell": {"a": 9.627}, "sites": [["Na", "24e", 0.2367, 0, 0], ["S", "8c", 0.25, 0.25, 0.25], ["O", "4a", 0, 0, 0], ["O", "32f", 0.3389, 0.3389, 0.3389]], "relaxed_in": "r²SCAN", "starting_structure": "a calculated one from the Materials Project"}, "ground_state": {"method": "r²SCAN", "program": "dft", "energy_above_hull_meV_per_atom": 0, "magnetic_order": "none"}, "notes_on_the_results": {"notes": ["Among the atoms of Na, Vzz lies along 3 different directions."]}, "run_times": {"this_property": ["r²SCAN single point with electric field gradients (17 atoms, 6×6×6 k-mesh): 6 s on 4 vCPUs (AMD EPYC)."]}}